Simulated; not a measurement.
{"formula": "V3Rh4Ga", "space_group": "P2_1", "property": "magnetic ground state among collinear orders", "method": {"name": "r²SCAN", "program": "dft", "known_error": "On metals of V to Ni other than oxides and halides in our tests, it told rightly whether a magnet has a net moment or is an antiferromagnet in 82 of 96, made strong magnets' net moments 14% too large on average, and gave moments to 13 of 22 that have no magnetic order. Its competing phases and elements may have used any of our builds. Put on one zero, their energies agreed within 0.13 meV per atom in nine of ten, but about one magnetic run in fifty ended in another state."}, "notes": ["The moments are spins alone, and a site's is that within a sphere whose radius is about 0.4 of its atom's shortest bond.", "A label such as V3 counts that element's sites, in the structure's order.", "Plain r²SCAN's moments in the antiferromagnetic metals that we tested were about right where the measured ones are large, but 1 to 2 μB too high where those are about 2 μB or less. Plain r²SCAN also gives moments, small or large, to many metals that have no magnetic order."], "caution": "Some of these results are doubtful; see the notes after them.", "values": {"magnetic_order": "antiferromagnetic", "net_moment_μB_per_formula_unit": 0.0, "site_moments_μB": {"V3": [0.8, -0.8], "V2": [1.14, -1.14], "V1": [1.02, -1.02]}, "list_of_orders": [{"order": "the ground state's order (spins opposed in none of the V2–V3 pairs at 2.55 Å, none of the V1–V2 pairs at 2.75 Å, all at 2.83 Å, none of the V2–V3 pairs at 3.27 Å and all at 3.32 Å)", "energy_meV_per_magnetic_atom": -27}, {"order": "spins opposed in none of the V2–V3 pairs at 2.55 Å, none of the V1–V2 pairs at 2.75 Å, none at 2.83 Å, all of the V2–V3 pairs at 3.27 Å and none at 3.32 Å", "energy_meV_per_magnetic_atom": -19.0}, {"order": "spins opposed in none of the V2–V3 pairs at 2.55 Å, none of the V1–V2 pairs at 2.75 Å, none at 2.83 Å, all of the V2–V3 pairs at 3.27 Å and all at 3.32 Å", "energy_meV_per_magnetic_atom": -18.6}, {"order": "parallel spins (0.3 to 1.0 μB on V)", "energy_meV_per_magnetic_atom": 0}, {"order": "spins opposed in all of the V2–V3 pairs at 2.55 Å, half of the V1–V2 pairs at 2.75 Å, half at 2.83 Å, all of the V2–V3 pairs at 3.27 Å and none at 3.32 Å", "energy_meV_per_magnetic_atom": 9.9}]}, "structure": {"cell": {"a": 4.457, "b": 8.758, "c": 5.576, "beta": 90.13}, "sites": [["V", "2a", 0.0576, 0, 0.0045], ["V", "2a", 0.0619, 0.9982, 0.497], ["V", "2a", 0.4296, 0.7754, 0.4998], ["Rh", "2a", 0.0792, 0.2512, 0.7467], ["Rh", "2a", 0.0785, 0.253, 0.2523], ["Rh", "2a", 0.4343, 0.5272, 0.2528], ["Rh", "2a", 0.4342, 0.5279, 0.7462], ["Ga", "2a", 0.4352, 0.7735, 0.0003]], "relaxed_in": "r²SCAN", "starting_structure": "a calculated one from the Alexandria database"}, "ground_state": {"method": "r²SCAN", "program": "dft", "energy_above_hull_meV_per_atom": 31}, "notes_on_the_results": {"notes": ["By their coarse meshes of k-points, the list's energies can be several meV off.", "The crystal's structure is within 0.1 Å of space group Pmc2_1.", "The crystal's relaxation began in space group Pmma with 16 atoms in the primitive cell, and didn't keep that symmetry.", "Spins are parallel out to 2.75 Å, and opposed in all of the V1–V2 pairs at 2.83 Å and in none of the V2–V3 pairs at 3.27 Å.", "This is the lowest state found from 59 collinear starts. The list's distances and energies, per V, are from rougher runs with fewer k-points, on one structure close to the final one. With the two compared states relaxed and with the full k-points, this state lies 25 meV per V below parallel spins. The list leaves out further states, from −17.8 up.", "Parallel spins gain 69 meV per V when they are relaxed from this order's own structure. The comparison of the orders is with that state, on a finer k-mesh than the other final runs', on whose own mesh it lies 25 meV per V above this one."]}}